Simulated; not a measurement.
{"formula": "CaPd4Al3", "space_group": "R-3m", "property": "electric field gradients and quadrupole couplings", "method": {"name": "r²SCAN", "program": "our DFT code", "known_error": "In our tests on 74 crystals, 83 quadrupole couplings of various elements lay typically 10% from the measured ones, and within 25% four times in five, though small ones can be far off."}, "notes": ["The gradients are for atoms at rest. Vzz is the tensor's principal value of largest size. A coupling is the size of eQVzz/h, for the isotope's tabulated quadrupole moment Q (Stone, IAEA, INDC(NDS)-0833, 2021). A site's number counts its element's sites in the structure's order."], "caution": "Some of these results are doubtful; see the notes after them.", "values": {"sites": {"Ca": {"Vzz_1e21_V_per_m2": -1.63, "asymmetry": 0.0, "isotope": "43Ca", "quadrupole_coupling_size_MHz": 1.61, "highest_NQR_line_MHz": 0.345}, "Pd1": {"Vzz_1e21_V_per_m2": 1.53, "asymmetry": 0.0, "isotope": "105Pd", "quadrupole_coupling_size_MHz": 24.4, "highest_NQR_line_MHz": 7.33}, "Pd2": {"Vzz_1e21_V_per_m2": 5.56, "asymmetry": 0.0, "isotope": "105Pd", "quadrupole_coupling_size_MHz": 88.7, "highest_NQR_line_MHz": 26.6}, "Al1": {"Vzz_1e21_V_per_m2": -0.79, "asymmetry": 0.0, "Vzz_axis": "along c (towards a neighbouring Pd)", "isotope": "27Al", "quadrupole_coupling_size_MHz": 2.82, "highest_NQR_line_MHz": 0.845}, "Al2": {"Vzz_1e21_V_per_m2": 1.98, "asymmetry": 0.0, "Vzz_axis": "along c (towards a neighbouring Pd)", "isotope": "27Al", "quadrupole_coupling_size_MHz": 7.03, "highest_NQR_line_MHz": 2.11}}}, "structure": {"cell": {"a": 4.313, "c": 25.147}, "sites": [["Ca", "3a", 0, 0, 0], ["Pd", "6c", 0, 0, 0.1329], ["Pd", "6c", 0, 0, 0.4035], ["Al", "3b", 0, 0, 0.5], ["Al", "6c", 0, 0, 0.2393]], "relaxed_in": "r²SCAN", "starting_structure": "a calculated one from the Alexandria database"}, "ground_state": {"method": "r²SCAN", "program": "our DFT code", "energy_above_hull_meV_per_atom": 61, "magnetic_order": "none"}, "notes_on_the_results": {"notes": ["By Löwdin's projections, Al1's p orbital along the axis of Vzz holds 0.71 electrons, and the two across it 0.76 each on average; Al2's p orbital along the axis of Vzz holds 0.75 electrons, and the two across it 0.79 each on average. These counts move charge from anions to cations, so they compare only between sites with like neighbours, and to about 0.03 electron. In our tests an imbalance of under 0.2 electron followed the gradient poorly.", "The gradient at Pd1 and Pd2 is what is left of large parts that cancel. In our repeats of gradients over 0.3 × 10²¹ V/m² that passed our other checks, our DFT code's and VASP's sizes differed by over a quarter at 3 of 36 sites of Pd and 12 of 55 of Pt.", "At Ca, Pd1 and Pd2, a coarser mesh of k-points may change the gradient by up to a quarter, or by 0.04 × 10²¹ V/m² where it is small."]}, "run_times": {"this_property": ["Our DFT code, r²SCAN single point with electric field gradients (8 atoms, 3,200 k-points): 12 s on 16 vCPUs (AMD EPYC).", "Our DFT code, r²SCAN single point with electric field gradients (8 atoms, 1,350 k-points): 22 s on 4 vCPUs (Intel Xeon).", "Our DFT code, r²SCAN single point (8 atoms, 722 k-points): 19 s on 4 vCPUs (Intel Xeon).", "Together these used 5.9 vCPU-minutes."]}}